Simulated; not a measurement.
{"formula": "CsCeHgTe3", "space_group": "Cmcm", "property": "effective masses", "method": {"name": "r²SCAN+rVV10 without spin–orbit coupling or phonons, as the bare bands' conductivity masses, averaged over each edge's carriers at 300 K", "program": "The DFT code and BoltzTraP2 26.3.1", "known_error": "We have no test on magnets or on bands as narrow as its holes', whose masses depend strongly on the functional, and whose real carriers often hop as small polarons."}, "notes": ["A carrier's mass is the harmonic mean over directions.", "The distance to the next band is the least at one k-point, among the states within 0.1 eV of the edge.", "Spin–orbit coupling on its heavy atoms can change the masses markedly.", "Spin–orbit coupling splits a degenerate valence top, and can make the holes' density-of-states mass lighter.", "The moments are held in their order, which a real crystal may have lost at 300 K. Another order, even of nearly the same energy, can halve or double a heavy mass.", "Values are capped at 50 mₑ. A heavier mass is only rough, and the interpolation's noise can make it far too light.", "The remaining notes are on the crystal's structure and ground state.", "r²SCAN leaves the 4f electron of trivalent Ce at the Fermi level, which can make an insulator a metal. A partly filled 4f shell has several states in r²SCAN, and a calculation can end in one that is up to 0.1 eV per atom above the lowest.", "r²SCAN+rVV10 can choose the wrong magnetic order, or give one to a crystal that really has none."], "caution": "Some of these results are doubtful; see the notes after them.", "values": {"electron_mass_mₑ": 0.38, "electron_masses_by_direction_mₑ": {"along a": 0.25, "along c": 0.38, "along b": 0.77}, "electron_density_of_states_mass_mₑ": 0.36, "effective_density_of_conduction_states_at_300_K_per_cm3": 5.5e+18, "distance_to_the_next_conduction_band_of_its_spin_eV": 0.15, "hole_mass_mₑ": "over 50", "hole_masses_by_direction_mₑ": {"along a": "over 50", "along c": "over 50", "along b": "over 50"}, "hole_density_of_states_mass_mₑ": 28, "effective_density_of_valence_states_at_300_K_per_cm3": 3.8e+21, "distance_to_the_next_valence_band_of_its_spin_eV": 0.0}, "structure": {"cell": {"a": 4.612, "b": 16.615, "c": 12.019}, "sites": [["Cs", "4c", 0, 0.2516, 0.25], ["Ce", "4a", 0, 0, 0], ["Hg", "4c", 0, 0.543, 0.25], ["Te", "4c", 0, 0.9343, 0.25], ["Te", "8f", 0, 0.3702, 0.5502]], "relaxed_in": "r²SCAN+rVV10", "starting_structure": "a calculated one from the Open Quantum Materials Database"}, "ground_state": {"method": "r²SCAN+rVV10", "program": "dft", "energy_above_hull_meV_per_atom": 0, "magnetic_order": "antiferromagnetic"}, "notes_on_the_results": {"notes": ["Holes: 670 mₑ along a, 2200 along c and 8400 along b, with a harmonic mean of 1500. Their density-of-states mass, with all bands and valleys, is 28.3 mₑ. Two bands of one spin meet at the edge, to within 5 meV.", "The gap of these bands, 0.84 eV, is well under HSE06's, 1.87, so a light band's mass is probably too light.", "The conduction band may be cerium's 4f, which r²SCAN misplaces.", "The magnetic cell is twice as large as the crystal's primitive cell. That folds the bands, so the next band can be the same one, brought from another wavevector.", "The remaining notes are on the crystal's structure and ground state.", "Beside the open 4f shell of trivalent Ce, the gap in r²SCAN+rVV10 usually opens at the 4f levels, and one of this size was typically a third of HSE06's in our tests."]}, "run_times": {"this_property": ["r²SCAN+rVV10 single point with band energies, 7 runs (24 atoms, 48 k-points, spin-polarised): from 2.3 min (bands at 1 k-point) to 27 min (bands at 320 k-points) on 16 vCPUs (Intel Xeon), summing to 75 min.", "BoltzTraP2, band interpolation and Boltzmann transport (24 atoms, 20 bands, 373 irreducible k-points): 11 s on 4 vCPUs (AMD EPYC).", "Together these used 20 vCPU-hours."]}}